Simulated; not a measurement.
{"formula": "La3Si2", "space_group": "P4/mbm", "property": "relaxed structure and ground state", "method": {"name": "PBEsol", "program": "dft", "in_general": "The crystal is relaxed with density functional theory in a plane-wave PAW code, using PBEsol, a GGA functional, with spin. DFT starts from a learned potential's guess (PET-MAD or PET-OMat) where that lies near the starting structure, and from the starting structure too where the guess goes far. A few collinear magnetic orders are tried wherever a moment survives, and the relaxation keeps the starting symmetry unless such an order lowers it. All this is at 0 K, for perfectly ordered crystals, without zero-point energy, spin–orbit coupling, a Hubbard U or long-range dispersion forces."}, "values": {"volume_Å3_per_atom": 26.77, "density_g_per_cm3": 5.87, "formation_energy_eV_per_atom": -0.651, "band_gap_eV": 0.0, "magnetic_order": "none"}, "structure": {"cell": {"a": 7.832, "c": 4.365}, "sites": [["La", "2a", 0, 0, 0], ["La", "4h", 0.1764, 0.6764, 0.5], ["Si", "4g", 0.3904, 0.8904, 0]], "relaxed_in": "PBEsol", "starting_structure": "a calculated one from the Materials Project", "before_relaxation": {"space_group": "P4/mbm", "cell": {"a": 7.956, "c": 4.459}, "sites": [["La", "2a", 0, 0, 0], ["La", "4h", 0.1759, 0.6759, 0.5], ["Si", "4g", 0.391, 0.891, 0]]}}, "notes_on_the_results": {"notes": ["Relaxed La₃Si₂: space group P4/mbm, 10 atoms in the primitive cell, 26.77 Å³ per atom, 5.87 g/cm³", "Neighbours: La1 has 4 Si at 3.18 Å and 8 La at 3.62 Å. La2 has 6 Si (4 at 3.17 and 2 at 3.22 Å) and 5 La (4 at 3.62 and 1 at 3.91 Å). Si has 1 Si at 2.43 Å and 8 La (4 at 3.17, 2 at 3.18 and 2 at 3.22 Å).", "Formation energy: −0.651 eV per atom, from double hcp La (space group P6_3/mmc) and Si (space group Fd-3m).", "Magnetism: no moments. No lower state came from starting with parallel or opposed spins.", "Band gap (PBEsol): none, so it is a metal. The density of states at the Fermi level, averaged over about 0.1 eV, is 1.28 per eV per atom."]}, "run_times": {"this_calculation": ["PBEsol single point, 16 runs: from 7 s (10 atoms, 128 k-points, light settings) to 55 s (20 atoms, 64 k-points, spin-polarised, light settings) on 4 vCPUs, summing to 6.2 min.", "PBEsol single point, 2 runs (20 atoms, 64 k-points, spin-polarised, light settings): 15 to 17 s each on 16 vCPUs (AMD EPYC).", "PBEsol relaxation (10 atoms, 160 k-points, 5 steps): 16 s on 4 vCPUs (AMD EPYC).", "PBEsol single point with band energies (10 atoms, 160 k-points, bands at 90 k-points): 18 s on 4 vCPUs (AMD EPYC).", "Together these used 35 vCPU-minutes."]}}